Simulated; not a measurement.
{"formula": "Cu2ZnGa", "space_group": "Fm-3m", "property": "Bader charges", "method": {"name": "r²SCAN, with Bader's analysis of the density", "program": "our DFT code", "known_error": "In our tests on over 100 crystals, our DFT code's and VASP's mean charges of an element differed by 0.01 e in the median, and by about 0.3 e at most, in perchlorates, where our DFT code's match a calculation with all the electrons."}, "notes": ["A Bader charge is not an oxidation state: in a salt it's usually smaller, and in an alloy it also counts how the atoms share the space.", "Our own script averages the atoms' charges, and gives any maximum of the density on a bond between two like atoms of a non-metal or metalloid to those atoms.", "Electrons between the atoms, as in an electride, count as an atom's unless the density has a maximum there."], "structure": {"cell": {"a": 5.885}, "sites": [["Cu", "8c", 0.25, 0.25, 0.25], ["Zn", "4a", 0, 0, 0], ["Ga", "4b", 0.5, 0.5, 0.5]], "relaxed_in": "r²SCAN", "starting_structure": "a calculated one from the Alexandria database"}, "values": {"mean_charges_e": {"Cu": -0.18, "Zn": 0.24, "Ga": 0.12}, "mean_basin_volumes_Å3": {"Cu": 12.6, "Zn": 12.0, "Ga": 13.7}}, "ground_state": {"method": "r²SCAN", "program": "our DFT code", "energy_above_hull_meV_per_atom": 39, "magnetic_order": "none"}, "notes_on_the_results": {"notes": ["The remaining notes are on the crystal's structure and ground state.", "Another structure of this formula, one from Alexandria in space group Pmmn, lies 15 meV per atom below the crystal."]}, "run_times": {"this_property": ["Our DFT code, r²SCAN single point with Bader charges (4 atoms, 16×16×16 k-mesh): 8 s on 4 vCPUs (AMD EPYC)."]}}